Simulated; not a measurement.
{"formula": "C12H8CuN2O4", "space_group": "Cc", "property": "Bader charges", "method": {"name": "r²SCAN+rVV10, with Bader's analysis of the density", "program": "our DFT code", "known_error": "In our tests on over 100 crystals, our DFT code's and VASP's mean charges of an element differed by 0.01 e in the median, and by about 0.3 e at most, in perchlorates, where our DFT code's match a calculation with all the electrons."}, "notes": ["Sites are numbered by element in the order of the structure's list, and are given only where an element's atoms differ by 0.05 e or more.", "A Bader charge is not an oxidation state: in a salt it's usually smaller, and in an alloy it also counts how the atoms share the space.", "Our own script averages the atoms' charges, and gives any maximum of the density on a bond between two like atoms of a non-metal or metalloid to those atoms.", "The remaining notes are on the crystal's structure and ground state.", "r²SCAN binds monovalent Cu in oxides too weakly against divalent Cu and the metal, by about 0.1 eV for each Cu atom in our test against measurement. So it makes Cu₂O unstable against CuO and Cu, though the real one is stable.", "Without a U, the gap in r²SCAN+rVV10 of a compound with moments on an open d shell can be several times too narrow.", "r²SCAN+rVV10 can choose the wrong magnetic order, or give one to a crystal that really has none."], "caution": "The crystal's structure or ground state is in some doubt; see the notes after the results.", "values": {"mean_charges_e": {"N": -1.31, "H": 0.11, "Cu": 1.2, "C": 0.46, "O": -1.24}, "charges_of_unlike_sites_e": {"H1": 0.09, "H2": 0.11, "H3": 0.1, "H4": 0.09, "H5": 0.17, "H6": 0.09, "H7": 0.14, "H8": 0.11, "C1": 0.0, "C2": -0.03, "C3": 0.51, "C4": 0.52, "C5": 1.75, "C6": -0.02, "C7": 0.52, "C8": -0.02, "C9": 1.75, "C10": 0.52, "C11": 0.0, "C12": -0.02, "O1": -1.21, "O2": -1.23, "O3": -1.25, "O4": -1.27}, "mean_basin_volumes_Å3": {"N": 12.6, "H": 5.9, "Cu": 10.6, "C": 9.7, "O": 15.7}}, "structure": {"cell": {"a": 4.871, "b": 24.579, "c": 11.019, "beta": 96.58}, "sites": [["N", "4a", 0, 0.0554, 0], ["N", "4a", 0.1854, 0.325, 0.2808], ["H", "4a", 0.0488, 0.462, 0.7097], ["H", "4a", 0.1972, 0.4994, 0.9448], ["H", "4a", 0.2291, 0.277, 0.7913], ["H", "4a", 0.2976, 0.2544, 0.0309], ["H", "4a", 0.326, 0.1058, 0.0641], ["H", "4a", 0.387, 0.4281, 0.093], ["H", "4a", 0.404, 0.1922, 0.9019], ["H", "4a", 0.4555, 0.337, 0.1533], ["Cu", "4a", 0.3368, 0.3865, 0.3859], ["C", "4a", 0.2052, 0.2651, 0.1123], ["C", "4a", 0.2339, 0.0226, 0.6633], ["C", "4a", 0.2345, 0.066, 0.0725], ["C", "4a", 0.2926, 0.3109, 0.179], ["C", "4a", 0.3552, 0.0655, 0.7514], ["C", "4a", 0.3577, 0.028, 0.1542], ["C", "4a", 0.3831, 0.4938, 0.5065], ["C", "4a", 0.3912, 0.2526, 0.7589], ["C", "4a", 0.3893, 0.3167, 0.5813], ["C", "4a", 0.4882, 0.2062, 0.8206], ["C", "4a", 0.4915, 0.4667, 0.0875], ["C", "4a", 0.5001, 0.2675, 0.6523], ["O", "4a", 0.0183, 0.1711, 0.9898], ["O", "4a", 0.1093, 0.4413, 0.2912], ["O", "4a", 0.186, 0.3408, 0.6123], ["O", "4a", 0.2056, 0.1036, 0.7779]], "relaxed_in": "r²SCAN+rVV10", "starting_structure": "a measured one from the Crystallography Open Database"}, "ground_state": {"method": "r²SCAN+rVV10", "program": "our DFT code", "energy_above_hull_meV_per_atom": 248, "magnetic_order": "antiferromagnetic", "kind_of_order_is_decided_in_this_method": false}, "notes_on_the_results": {"notes": ["The basins leave out 20% of the cell, where the density is under 0.001 electrons per bohr³.", "The remaining notes are on the crystal's structure and ground state.", "The magnetic order is undecided, since the lowest states are too close to rank with confidence.", "The gap depends on the order: in r²SCAN+rVV10 and on the same k-points, another state, with a net moment of 1.0 μB per formula unit, has a gap that is 0.07 eV narrower."]}, "run_times": {"this_property": ["Our DFT code, r²SCAN+rVV10 single point with Bader charges (54 atoms, 81 k-points, spin-polarised): 4.3 min on 16 vCPUs (AMD EPYC)."]}}